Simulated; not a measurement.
{"material": "amorphous Sb₂₇Ge₂₂Sn₁₅Te₃₆", "nominal_atomic_percent": {"Ge": 22.0, "Sb": 27.0, "Sn": 15.0, "Te": 36.0}, "how_its_cells_were_made": "A learned potential (a NEP) cooled 6 melts of about 100 atoms (starting temperature 1200 K) at 0.7 K/ps, under 0.3 GPa, and another, PET-MAD, annealed them. VASP, in r²SCAN+rVV10 without spin, then relaxed each glass's atoms and volume at 0 K. The melts were cooled under a load, which was chosen to bring six trial glasses near their measured densities. So fast a quench leaves more disorder than a real glass has, and the composition may really crystallise or unmix.", "cell": "Number 3 of 6. One cell's values scatter about the glass's.", "atoms_in_the_cell": {"Ge": 21, "Sb": 26, "Sn": 15, "Te": 35}, "structure": {"method": "A learned potential's quench, last relaxed in r²SCAN+rVV10 by our DFT code.", "cubic_cell_side_angstrom": 14.532, "positions_angstrom": {"Ge": [[9.51, 8.65, 11.09], [4.9, 3.19, 2.2], [14.23, 4.22, 11.23], [9.54, 10.96, 2.26], [12.99, 11.5, 1.19], [9.06, 1.66, 5.23], [1.77, 3.05, 12.08], [6.34, 12.84, 4.8], [5.15, 11.51, 6.59], [2.53, 6.07, 8.55], [13.78, 8.09, 10.69], [11.92, 2.17, 9.21], [3.46, 1.4, 3.09], [0.35, 5.79, 3.34], [12.16, 2.9, 11.55], [7.22, 11.52, 2.88], [2.66, 6.4, 2.48], [14.01, 5.04, 13.62], [4.9, 0.34, 4.85], [0.08, 6.06, 9.51], [8.03, 7.48, 9.51]], "Sb": [[13.08, 6.04, 7.25], [4.15, 4.25, 12.27], [8.04, 10.08, 12.97], [0.92, 14.04, 9.09], [3.26, 9.6, 6.13], [10.63, 11.75, 12.4], [13.66, 10.26, 9.2], [5.69, 8.17, 12.97], [7.07, 11.05, 8.42], [12.44, 0.69, 12.93], [11.91, 9.14, 14.33], [14.2, 3.17, 3.29], [5.69, 8.82, 9.58], [13.23, 13.12, 11.01], [12.4, 3.3, 5.57], [10.83, 10.4, 4.62], [1.74, 2.16, 5.02], [2.08, 9.58, 8.86], [9.24, 8.76, 0.74], [4.79, 7.31, 7.31], [9.86, 14.51, 11.68], [11.66, 7.33, 12.1], [7.96, 2.79, 9.88], [3.41, 13.79, 1.43], [0.88, 14.33, 14.51], [12.3, 8.82, 7.09]], "Sn": [[5.19, 1.2, 11.32], [8.4, 9.63, 6.2], [1.45, 8.84, 12.21], [0.79, 13.98, 4.72], [0.24, 9.7, 5.75], [3.65, 4.86, 0.53], [7.35, 14.18, 14.11], [13.0, 7.46, 2.03], [11.0, 1.59, 2.31], [7.6, 3.41, 1.91], [6.86, 0.47, 8.04], [3.22, 9.12, 2.53], [6.04, 4.52, 8.24], [7.13, 6.3, 3.44], [10.22, 4.56, 12.66]], "Te": [[11.12, 14.19, 9.11], [6.03, 11.69, 0.61], [4.85, 1.26, 14.25], [6.32, 6.33, 0.56], [6.58, 13.22, 11.38], [4.14, 13.92, 7.31], [10.43, 10.66, 9.7], [0.27, 9.72, 2.84], [1.01, 6.38, 5.83], [3.38, 3.56, 8.84], [0.13, 11.67, 13.55], [14.23, 2.28, 8.0], [3.61, 9.88, 13.94], [14.02, 12.52, 6.76], [10.1, 4.04, 3.92], [8.82, 6.94, 7.05], [4.43, 5.16, 4.18], [10.05, 3.59, 8.04], [2.82, 11.9, 10.15], [1.03, 3.06, 0.14], [8.19, 2.71, 13.67], [8.15, 0.69, 2.79], [6.27, 2.39, 5.89], [3.21, 6.69, 11.14], [10.54, 12.94, 0.8], [11.86, 4.79, 0.58], [6.42, 9.24, 4.08], [2.24, 0.52, 11.61], [10.87, 7.64, 4.04], [13.8, 14.02, 2.31], [7.22, 5.45, 10.97], [11.72, 0.55, 5.03], [0.8, 7.14, 14.45], [2.87, 12.28, 3.94], [8.49, 13.36, 6.22]]}}, "density": {"method": "The volume that VASP's r²SCAN+rVV10 gave after the learned potential's quench.", "known_error": "It was about 4% under the measured density in 32 chalcogenide glasses and films.", "g_per_cm3": 5.92}, "thermal_conductivity": {"method": "Calculated by the harmonic theory of Allen and Feldman, in r²SCAN+rVV10 without spin, by our plane-wave PAW DFT code. That relaxed the cell's atoms again at its volume, to 0.003 eV/Å, and found its force constants by perturbation theory, at 300 eV and Γ. They were interpolated to 4×4×4 wavevectors. The long-ranged forces of the Born charges are left out in this cell, where the filled and empty levels at that k-point, which may be a defect's, lie within 0.5 eV, and the levels there are smeared by 0.05 eV. A mode's diffusivity sums its couplings to the others by the heat flux, and we gave that sum's delta function a Gaussian's standard deviation of 0.33 meV, which is four spacings of the lower half of the modes. The modes have Bose–Einstein statistics, and the structure is frozen at every temperature. Anharmonicity, the long free paths of sound waves, any electrons' heat and a film's interfaces are left out.", "known_error": "It usually reads low, and it failed its check on changes. For about 35 chalcogenide glasses and films at room temperature, it gave a median of about 0.75 of the measured value, and 0.6 to 1.15 for eight in ten. Most bulk selenides read about 0.7, as did Ge₂Sb₂Te₅, the best-measured film, while one laboratory's films and two Te-rich glasses mostly read high. It followed the changes among bulk Ge–Ga–Se glasses, but among like tellurides it did worse than assuming none. Other temperatures are unchecked, and many such glasses soften or crystallise below 600 K.", "at_300_k_w_per_m_k": 0.177, "along_x_y_and_z_at_300_k_w_per_m_k": [0.18, 0.174, 0.176], "by_temperature_w_per_m_k": {"100 K": 0.165, "150 K": 0.172, "200 K": 0.175, "250 K": 0.176, "300 K": 0.177, "400 K": 0.177, "500 K": 0.178, "600 K": 0.178}}, "run_times": ["r²SCAN+rVV10 relaxation, perturbation theory and Allen–Feldman sums in our DFT code (97 atoms): 1,042 s on 16 vCPUs (AMD EPYC)."]}